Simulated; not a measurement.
{"title": "Cl* + H* → HCl(g), at the two atoms of one dimer (Si–Cl and Si–H) on otherwise H-covered Si₀.₇₅Ge₀.₂₅(001)-2×1, strained to the lattice of Si (−1.0%)", "sort": "recombinative desorption", "process": "epitaxy on Si₀.₇₅Ge₀.₂₅ from the vapour, or its doping, pretreatment or contamination", "equation": "Cl* + H* → HCl(g)", "surface": "H-covered Si₀.₇₅Ge₀.₂₅(001)-2×1, strained to the lattice of Si (−1.0%): rows of dimers, eight to a cell. Each dangling bond bears H, except at the reacting site. The site is the two atoms of one dimer (Si and Si), of which the first bears Cl and the second H. In the equation, * marks a group on the surface.", "series": [{"series": "recombinative desorption, as the crystal changes (reaction: Cl* + H* → HCl(g); face: (001)-2×1; cover of the other sites: H; strain: that of growth on Si; at the two atoms of one dimer (Si–Cl and Si–H))", "what_changes": "the crystal", "here": "Si₀.₇₅Ge₀.₂₅"}, {"series": "recombinative desorption, as the reaction changes (crystal: Si₀.₇₅Ge₀.₂₅; face: (001)-2×1; cover of the other sites: H; site: the two atoms of one dimer; strain: that of growth on Si)", "what_changes": "the reaction", "here": "Cl* + H* → HCl(g), at the two atoms of one dimer (Si–Cl and Si–H)"}, {"series": "recombinative desorption, as the cover of the other sites changes (reaction: Cl* + H* → HCl(g); crystal: Si₀.₇₅Ge₀.₂₅; face: (001)-2×1; strain: that of growth on Si; at the two atoms of one dimer (Si–Cl and Si–H))", "what_changes": "the cover of the other sites", "here": "H"}, {"series": "recombinative desorption, as the site changes (reaction: Cl* + H* → HCl(g); crystal: Si₀.₇₅Ge₀.₂₅; face: (001)-2×1; cover of the other sites: H; strain: that of growth on Si)", "what_changes": "the site", "here": "at the two atoms of one dimer (Si–Cl and Si–H)"}, {"series": "recombinative desorption, as the site's atoms change (reaction: Cl* + H* → HCl(g); crystal: Si₀.₇₅Ge₀.₂₅; face: (001)-2×1; cover of the other sites: H; site: the two atoms of one dimer; strain: that of growth on Si)", "what_changes": "the site's atoms", "here": "at the two atoms of one dimer (Si–Cl and Si–H)"}, {"series": "recombinative desorption, as the strain changes (reaction: Cl* + H* → HCl(g); crystal: Si₀.₇₅Ge₀.₂₅; face: (001)-2×1; cover of the other sites: H; at the two atoms of one dimer (Si–Cl and Si–H))", "what_changes": "the strain", "here": "that of growth on Si"}], "method": {"slab": "The slab has 7 atomic layers, and was built, before its strain, at the weighted mean of the r²SCAN+rVV10 lattice constants of Si and Ge. Its atoms are in one fixed random arrangement, apart from the site's, and other arrangements would give other values. Its lowest two layers are held, as is the underside's ending of H. The top's reconstruction and cover were chosen, and weren't tested against others. For this record DFT relaxed all but the 64 held atoms of the slab's 160 (Ge₂₇Si₈₅H₄₇Cl), in a periodic cell of 15.37 by 15.37 Å at 90° (2.36 nm²) that is 25 Å high.", "dft": "Plane-wave PAW DFT in our DFT code, with a cutoff of 510 eV (around which the plane waves fade out), the single k-point (0.25, 0.25), Gaussian smearing of 0.02 eV and a dipole correction. Each gas is one molecule in a box, at the same cutoff. Structures were converged on r²SCAN+rVV10's own forces, to 0.03 eV/Å unless a doubt says otherwise, by our optimiser, in which a learned potential only chooses the next point. Each energy is then a single point with a search for lower electronic states, magnetic ones included. The values in HSE06-D3(BJ), rev-vdW-DF2, RPBE and ωB97M-V are such single points on r²SCAN+rVV10's structures, and not those methods' own minima or saddles. RPBE has no dispersion term, so can put a state that dispersion binds, as it does a large adsorbed molecule, far too high.", "search": "Paths were searched with the potential PET-MAD (PET-MAD-S 1.6, learned from r²SCAN without spin), with D3(BJ) added. From 3 choices of reacting atoms it relaxed 95 poses with the bonds half made, tried to climb from 3 of them to saddles, and drove the bonds from 10 other starts, and found 5 paths, repeats included. One of the lowest paths was then tried in DFT. Each saddle has a negative curvature in DFT, and was followed down on both sides. A lower path, or another reaction altogether, may exist.", "clusters": "A value “on a cluster” is the slab's in ωB97M-V, plus the named method's less ωB97M-V's on H13ClGeSi8, which is cut from each structure around the reacting atoms, with H on its 12 cut bonds. A gas is its own cluster. Those runs are our DFT code's, all-electron and scalar-relativistic, with the functionals in x2c-TZVPPall with added diffuse functions, and with no counterpoise correction. CCSD(T) is on restricted Hartree–Fock orbitals, with a frozen core and frozen natural orbitals, in x2c-TZVPPall, and MP2 adds the step to x2c-QZVPPall with diffuse functions, without extrapolating. Whatever the cluster leaves out, such as most of a molecule's binding by dispersion, stays the hybrid's. As a test of the cut, the change from r²SCAN+rVV10 to ωB97M-V in the barrier differs by 0.02 eV between cluster and slab, or 1% of that value.", "zero_point_terms": "They are harmonic, from the vibrations of 8 atoms at and around the reacting bonds, with all the others held. Each is for r²SCAN+rVV10's own states, and needn't suit a method whose value is between others."}, "known_errors": ["This sort of step missed our check against measurements. Against 6 measured barriers to the desorption of H₂ from Si, Ge and diamond, and of HCl and HBr from Ge, with zero-point terms added and the lowest of our mechanisms for each, r²SCAN+rVV10 was off by 0.33 eV on average (15% of their mean size), and too high in 4. On the same structures the error was 0.34 eV (15%) in HSE06-D3(BJ), 0.43 eV (19%) in rev-vdW-DF2, 0.49 eV (21%) in RPBE. Of 8 differences over 0.3 eV between those cases, r²SCAN+rVV10 had the right sign in 8, and was off by 0.63 eV (39%) on average. Most of the references rest on desorption peaks with an assumed prefactor, and are uncertain by about 15%. The largest misses, on diamond, are each for one mechanism. ", "In 94 random steps of this kind, a second search with two to four times the tries found a path more than 0.1 eV lower, or one with no barrier, in 6, where barriers averaged 1.0 eV. Six slower ones hadn't ended, and neither search can find a mechanism that wasn't among its routes.", "On our structures, mostly of non-metals, VASP's single points repeated 133 of r²SCAN+rVV10's barriers to 0.008 eV on average (1% of their mean size), and 159 reaction energies to 0.012 eV (1%). A finer k-mesh moved such values by under 0.01 eV on average (under 1%), and by 0.17 eV at most.", "Energies are electronic ones, extrapolated to no smearing, with no zero-point, thermal or entropy terms and no spin–orbit coupling. They hold for this slab and coverage, and the slab's size wasn't varied for this case."], "doubts": ["Some of these results are doubtful; see the notes after them."], "reacting_bonds": {"site_and_mechanism": "the two groups join and leave", "bonds_to_form": ["Cl160–H159"], "bonds_to_break": ["Si12–H159"], "pairs_that_the_search_drew_together": ["Si11–H159"], "bonds_free_to_break_or_stay": ["Si11–Cl160"]}, "outcome": "One saddle was found on the path. The path's largest rise is from the surface before the step to the products apart.", "values": [{"quantity": "barrier", "definition": "The energy of the saddle less that of the surface before the step.", "eV": {"r²SCAN+rVV10": 2.81, "CCSD(T) on a cluster": 2.81, "HSE06-D3(BJ)": 2.71, "rev-vdW-DF2": 2.54, "RPBE": 2.49, "ωB97M-V": 2.85}, "agreement": "The slab's 4 methods with dispersion span 0.31 eV, or 11% of r²SCAN+rVV10's value.", "zero_point_term_to_add_eV": {"r²SCAN+rVV10": -0.05}}, {"quantity": "reverse barrier", "definition": "The energy of the saddle less that of the path's end.", "eV": {"r²SCAN+rVV10": 0.01, "CCSD(T) on a cluster": 0.01, "HSE06-D3(BJ)": 0.01, "rev-vdW-DF2": 0.01, "RPBE": -0.01, "ωB97M-V": 0.01}, "agreement": "The slab's 4 methods with dispersion span 0.00 eV.", "zero_point_term_to_add_eV": {"r²SCAN+rVV10": -0.01}}, {"quantity": "largest rise", "definition": "Each method's own largest rise from one state to a later one, between the reactants and the products, among the states that it calculated. In r²SCAN+rVV10 it's from the surface before the step to the products apart.", "eV": {"r²SCAN+rVV10": 3.04, "CCSD(T) on a cluster": 3.02, "HSE06-D3(BJ)": 2.98, "rev-vdW-DF2": 2.76, "RPBE": 2.5, "ωB97M-V": 3.15}, "agreement": "The slab's 4 methods with dispersion span 0.39 eV, or 13% of r²SCAN+rVV10's value.", "zero_point_term_to_add_eV": {"r²SCAN+rVV10": -0.08}}, {"quantity": "reaction energy", "definition": "The energy of the products apart less that of the surface before the step. It's negative where the step releases energy. The surface after is the lowest of 3 relaxed forms.", "eV": {"r²SCAN+rVV10": 3.04, "CCSD(T) on a cluster": 3.02, "HSE06-D3(BJ)": 2.98, "rev-vdW-DF2": 2.76, "RPBE": 2.45, "ωB97M-V": 3.15}, "agreement": "The slab's 4 methods with dispersion agree on the sign, and span 0.39 eV, or 13% of r²SCAN+rVV10's value. RPBE, without dispersion, has the same sign as r²SCAN+rVV10.", "zero_point_term_to_add_eV": {"r²SCAN+rVV10": -0.08}}, {"quantity": "reaction energy before anything leaves", "definition": "The energy of the path's end less that of the surface before the step.", "eV": {"r²SCAN+rVV10": 2.8, "CCSD(T) on a cluster": 2.8, "HSE06-D3(BJ)": 2.7, "rev-vdW-DF2": 2.52, "RPBE": 2.5, "ωB97M-V": 2.84}, "agreement": "The slab's 4 methods with dispersion agree on the sign, and span 0.32 eV, or 11% of r²SCAN+rVV10's value. RPBE, without dispersion, has the same sign as r²SCAN+rVV10.", "zero_point_term_to_add_eV": {"r²SCAN+rVV10": -0.04}}, {"quantity": "desorption energy of what leaves", "definition": "The energy of the products apart less that of the path's end. It includes the surface's relaxation afterwards, and no barrier to it was searched for.", "eV": {"r²SCAN+rVV10": 0.24, "CCSD(T) on a cluster": 0.22, "HSE06-D3(BJ)": 0.29, "rev-vdW-DF2": 0.24, "RPBE": -0.05, "ωB97M-V": 0.31}, "agreement": "The slab's 4 methods with dispersion agree on the sign, and span 0.07 eV, or 29% of r²SCAN+rVV10's value. RPBE, without dispersion, has the opposite sign to r²SCAN+rVV10.", "zero_point_term_to_add_eV": {"r²SCAN+rVV10": -0.03}}], "rate_constants": {"about": "log₁₀ of rates in s⁻¹ over one saddle at one site, by harmonic transition-state theory. Each takes its method's energies, and r²SCAN+rVV10's quantum vibrations of the atoms that the zero-point terms cover, with those under 50 cm⁻¹ raised to that. The spread is that of the methods with dispersion. It isn't the whole error, since tunnelling, other paths, anharmonic motion and the other atoms' entropy are left out. None is given where a barrier is too low for the theory, or from a molecule that the method binds by under 3kT. They haven't been checked against measurements, and aren't rates of growth or etching.", "tables": [{"of": "From the surface before the step over the saddle. The products lie above this saddle, so the whole step can be far slower.", "rates": [{"celsius": 400, "log10_per_second": {"r²SCAN+rVV10": -6.3, "CCSD(T) on a cluster": -6.2, "HSE06-D3(BJ)": -5.5, "rev-vdW-DF2": -4.2, "RPBE": -3.9, "ωB97M-V": -6.5}, "spread_in_decades": 2.3}, {"celsius": 600, "log10_per_second": {"r²SCAN+rVV10": -1.4, "CCSD(T) on a cluster": -1.4, "HSE06-D3(BJ)": -0.8, "rev-vdW-DF2": 0.2, "RPBE": 0.4, "ωB97M-V": -1.6}, "spread_in_decades": 1.8}, {"celsius": 800, "log10_per_second": {"r²SCAN+rVV10": 1.7, "CCSD(T) on a cluster": 1.7, "HSE06-D3(BJ)": 2.1, "rev-vdW-DF2": 2.9, "RPBE": 3.1, "ωB97M-V": 1.5}, "spread_in_decades": 1.4}, {"celsius": 1000, "log10_per_second": {"r²SCAN+rVV10": 3.7, "CCSD(T) on a cluster": 3.8, "HSE06-D3(BJ)": 4.1, "rev-vdW-DF2": 4.8, "RPBE": 5.0, "ωB97M-V": 3.6}, "spread_in_decades": 1.2}]}]}, "notes": ["HSE06-D3(BJ)'s values are less sure, since the program warned of the saddle and the path's end (dispersion reference change)."], "states": {"about": "All of these are r²SCAN+rVV10's, unless a key names another method. An atom's number is its place in the cell, and a bonded neighbour is any atom within about 1.3 times the sum of the covalent radii, which at a saddle can be a mere contact. Energies count from the surface before the step, with any arriving gas far away. An imaginary wavenumber is from DFT's curvature along a direction that the optimiser's model gave, so its size is a lower limit. Stiff vibrations are the harmonic ones above 1300 cm⁻¹, of the atoms around the reacting bonds alone. Bader's charges are left out where their basins were doubtful, and on a slab with covalent bonds between like atoms, where their signs can mislead. Löwdin's are on another scale, and are too positive by the electrons that their orbitals miss, as their mean shows. A slab's gap and edges are those of the whole thin slab at its k-points, surface states and underside included, so they aren't the material's own. Those points omit Γ, so they can overstate even the slab's gap, and serve only to compare states. Where a molecule has no bound empty level, its LUMO is a state of its box. The dipole is the whole cell's, and is positive where its positive end is on top.", "in_order": [{"state": "the surface before the step", "is": "a minimum", "energy_eV": 0.0, "lengths_Å": {"Cl160–H159": 3.72, "Si12–H159": 1.49, "Si11–H159": 3.24, "Si11–Cl160": 2.08}, "stiff_vibrations_per_cm": [2163], "bonded_neighbours_Å": {"Si11": "Cl160 2.08, Si27 2.34, Si12 2.40, Ge23 2.38", "Si12": "H159 1.49, Si28 2.35, Si24 2.35, Si11 2.40", "H159": "Si12 1.49", "Cl160": "Si11 2.08"}, "loewdin_charges_e": {"Si11": 0.39, "Si12": 0.14, "H159": -0.04, "Cl160": -0.24, "mean of all atoms": 0.04}, "gap_eV": {"r²SCAN+rVV10": 1.96, "HSE06-D3(BJ)": 2.41}, "band_edges_from_the_vacuum_eV": {"r²SCAN+rVV10": {"highest_filled": -5.33, "lowest_empty": -3.37}, "HSE06-D3(BJ)": {"highest_filled": -5.56, "lowest_empty": -3.16}}, "dipole_e_Å": 0.09}, {"state": "the path's start", "is": "a minimum", "energy_eV": 0.0, "lengths_Å": {"Cl160–H159": 3.72, "Si12–H159": 1.49, "Si11–H159": 3.24, "Si11–Cl160": 2.08}}, {"state": "the saddle", "is": "a saddle", "energy_eV": 2.81, "lengths_Å": {"Cl160–H159": 1.28, "Si12–H159": 3.96, "Si11–H159": 3.21, "Si11–Cl160": 3.0}, "angles_deg": {"Si12–H159–Cl160": 92, "Si11–Cl160–H159": 88}, "imaginary_wavenumber_per_cm": 110, "stiff_vibrations_per_cm": [2915], "bonded_neighbours_Å": {"Si11": "Si27 2.32, Si12 2.32, Ge23 2.36", "Si12": "Si11 2.32, Si24 2.38, Si28 2.38", "H159": "Cl160 1.28", "Cl160": "H159 1.28"}, "loewdin_charges_e": {"Si11": 0.26, "Si12": -0.18, "H159": 0.29, "Cl160": -0.1, "mean of all atoms": 0.04}, "gap_eV": {"r²SCAN+rVV10": 1.44, "HSE06-D3(BJ)": 1.83}, "dipole_e_Å": 0.32}, {"state": "the path's end", "is": "a minimum", "energy_eV": 2.8, "lengths_Å": {"Cl160–H159": 1.29, "Si12–H159": 4.29, "Si11–H159": 3.16, "Si11–Cl160": 2.98}, "stiff_vibrations_per_cm": [2838], "bonded_neighbours_Å": {"Si11": "Si27 2.32, Si12 2.32, Ge23 2.36", "Si12": "Si11 2.32, Si28 2.38, Si24 2.38", "H159": "Cl160 1.29", "Cl160": "H159 1.29"}, "loewdin_charges_e": {"Si11": 0.26, "Si12": -0.17, "H159": 0.28, "Cl160": -0.1, "mean of all atoms": 0.04}, "gap_eV": {"r²SCAN+rVV10": 1.44, "HSE06-D3(BJ)": 1.83}, "dipole_e_Å": 0.24}, {"state": "the surface after the step", "is": "a minimum", "bonded_neighbours_Å": {"Si11": "Si12 2.30, Si27 2.32, Ge23 2.35", "Si12": "Si11 2.30, Si28 2.38, Si24 2.38"}, "loewdin_charges_e": {"Si11": 0.24, "Si12": -0.14, "mean of all atoms": 0.04}, "gap_eV": {"r²SCAN+rVV10": 1.26, "HSE06-D3(BJ)": 1.65}, "band_edges_from_the_vacuum_eV": {"r²SCAN+rVV10": {"highest_filled": -5.14, "lowest_empty": -3.88}, "HSE06-D3(BJ)": {"highest_filled": -5.33, "lowest_empty": -3.68}}, "dipole_e_Å": 0.17}, {"state": "the leaving gas", "is": "a molecule of HCl", "lengths_Å": {"Cl160–H159": 1.28}, "stiff_vibrations_per_cm": [2973], "bonded_neighbours_Å": {"H159": "Cl160 1.28", "Cl160": "H159 1.28"}, "loewdin_charges_e": {"H159": 0.28, "Cl160": -0.19, "mean of all atoms": 0.05}, "homo_lumo_gap_eV": {"r²SCAN+rVV10": 7.77, "HSE06-D3(BJ)": 8.29}}]}, "structures": {"about": "Positions in Å of the reacting groups and the atoms that hold them, with the vacuum along +z. The slab is periodic in its plane, so two bonded atoms may be printed a cell apart. The minima and saddles are r²SCAN+rVV10's.", "the path's start": "Si11 8.45 7.74 15.14; Si12 10.86 7.70 15.14; Ge23 7.79 5.79 13.95; Si24 11.42 5.76 13.93; Si27 7.83 9.63 13.91; Si28 11.44 9.61 13.91; H159 11.38 7.72 16.54; Cl160 7.70 7.78 17.09", "the saddle": "Si11 8.79 7.73 14.77; Si12 11.02 7.70 15.40; Ge23 7.80 5.76 13.94; Si24 11.41 5.83 13.97; Si27 7.84 9.66 13.90; Si28 11.42 9.55 13.95; H159 7.96 6.57 17.65; Cl160 7.30 7.63 17.37", "the path's end": "Si11 8.79 7.73 14.79; Si12 11.03 7.70 15.41; Ge23 7.81 5.77 13.92; Si24 11.41 5.84 13.97; Si27 7.83 9.66 13.91; Si28 11.42 9.54 13.95; H159 7.45 6.12 17.15; Cl160 7.29 7.38 17.34"}, "notes_on_the_results": {"doubts": ["At the saddle none of the step's own bonds is clearly forming or breaking: each is either well beyond a bond's length or little changed by the unstable mode, in which H159 moves most. So it's either a very loose saddle or that of another motion on the way, such as a group's turning. Values that rest on it are this path's, and a better path may lie lower."]}, "run_times": ["relaxations with the learned potential PET-MAD and D3(BJ) (160 atoms): 28 s on 8 vCPUs (AMD EPYC).", "search for the step's paths with the learned potential PET-MAD and D3(BJ) (160 atoms): 2,770 s on 16 vCPUs (AMD EPYC).", "r²SCAN+rVV10 relaxation in our DFT code, with the learned potential PET-MAD choosing the steps, 4 runs (158 to 160 atoms): 60 to 98 s each on 16 vCPUs (AMD EPYC).", "r²SCAN+rVV10 single point in our DFT code, with a search for lower electronic states, 8 runs (158 to 160 atoms): 129 to 386 s each on 16 vCPUs (AMD EPYC, Intel Xeon).", "r²SCAN+rVV10 search for saddles and their ends in our DFT code, with the learned potential PET-MAD choosing the steps (160 atoms): 1,847 s on 16 vCPUs (Intel Xeon).", "r²SCAN+rVV10 relaxation of a molecule in our DFT code, with the learned potential PET-MAD choosing the steps (2 atoms): 12 s on 8 vCPUs (AMD EPYC).", "r²SCAN+rVV10 single point of a molecule in our DFT code, with a search for lower electronic states (2 atoms): 25 s on 8 vCPUs (Intel Xeon).", "rev-vdW-DF2 single point of a molecule in our DFT code, with a search for lower electronic states (2 atoms): 21 s on 8 vCPUs (Intel Xeon).", "RPBE single point of a molecule in our DFT code, with a search for lower electronic states (2 atoms): 12 s on 8 vCPUs (Intel Xeon).", "HSE06-D3(BJ) single point of a molecule in our DFT code, with a search for lower electronic states (2 atoms): 20 s on 8 vCPUs (Intel Xeon).", "ωB97M-V single point of a molecule in our DFT code, with a search for lower electronic states (2 atoms): 57 s on 8 vCPUs (Intel Xeon).", "rev-vdW-DF2 single point in our DFT code, with a search for lower electronic states (160 atoms): 79 s on 16 vCPUs (AMD EPYC).", "RPBE single point in our DFT code, with a search for lower electronic states (160 atoms): 103 s on 16 vCPUs (Intel Xeon).", "HSE06-D3(BJ) single point in our DFT code, with a search for lower electronic states (160 atoms): 26 s on one H200.", "ωB97M-V single point in our DFT code, with a search for lower electronic states (160 atoms): 72 s on one H200.", "rev-vdW-DF2 single points on 3 structures in our DFT code, with a search for lower electronic states (160 atoms): 321 s on 16 vCPUs (AMD EPYC).", "RPBE single points on 3 structures in our DFT code, with a search for lower electronic states (160 atoms): 199 s on 16 vCPUs (AMD EPYC).", "HSE06-D3(BJ) single points on 3 structures in our DFT code, with a search for lower electronic states (160 atoms): 84 s on one H200.", "ωB97M-V single points on 3 structures in our DFT code, with a search for lower electronic states (160 atoms): 234 s on one H200.", "r²SCAN+rVV10 force constants by finite differences in our DFT code, 4 runs (158 to 160 atoms): 644 to 918 s each on 16 vCPUs (AMD EPYC, Intel Xeon).", "r²SCAN+rVV10 force constants by finite differences in our DFT code (2 atoms): 42 s on 8 vCPUs (Intel Xeon).", "single points of a molecule or a capped cluster in HSE06-D3(BJ), ωB97M-V, r²SCAN+rVV10, in a triple-zeta basis, in our DFT code, 5 runs (2 to 23 atoms): 6 to 58 s each on 8 vCPUs (AMD EPYC, Intel Xeon).", "CCSD(T) of a molecule or a capped cluster in a triple-zeta basis, with MP2 in a quadruple-zeta one, in our DFT code, 4 runs (21 to 23 atoms): 75 to 118 s each on 32 vCPUs (AMD EPYC).", "CCSD(T) of a molecule or a capped cluster in a triple-zeta basis, with MP2 in a quadruple-zeta one, in our DFT code (2 atoms): 5 s on 8 vCPUs (AMD EPYC)."]}